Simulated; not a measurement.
{"series": "Core levels after adsorption of the hydrides of group 15 on hydroxylated monoclinic ZrO₂(-111), with 4.5 bridging OH per nm²", "what_changes": "the element", "about": "These values are gathered from the members' own records, and the series may have further members that aren't given here. A pair of members is compared in the methods that have both. The methods disagree on it if two put it in opposite orders, each by more than any stated margin, and it's otherwise too close to tell if one is within that margin. Signs are counted likewise. A percentage is null where the mean size is within the margin. Agreement between methods doesn't show that they're right.", "quantities": [{"quantity": "shift of the named atom's line from the free molecule's, in eV", "methods_and_checks": ["Plane-wave PAW DFT in VASP 6.6.1, as the difference of total energies with and without a core hole, corrected on a surface for the hole's periodic images. Each functional takes the same structure, which r²SCAN+rVV10 in our DFT code relaxed, mostly from a learned potential's proposal. Each element's binding energies are tied to one measured line, so the functionals' agreement on their size shows little, and it's their changes between members that test them. The runs have a frozen core, and on our test molecules r²SCAN's 2p shifts of Al, Si, P and S were on average 6 to 7% larger than all-electron PySCF's, by up to 0.6 eV, and some metals' were off by as large a share or more. A small shift whose initial- and final-state parts nearly cancel can be off by a larger one. A member with unlike atoms of an element gives the sort that its note names. Unless the quantity names an element, that atom can be of another element from one member to the next, as the one that binds comes first. Outside metals each face has its own zero, its vacuum level, so a change of binding energy between faces includes that of their potentials, and spectra wouldn't show it as it stands. Members can differ in their site and coverage, and their own records have the known errors."], "members": [{"member": "NH3", "note": "1s of N in NH3, bonded to 3 H, and to Zr of the surface; counted from free NH3's N bonded to 3 H; its sort is unchecked against measurements", "r²SCAN": -1.16, "HSE06": -1.12, "PBEsol": -1.22}, {"member": "PH3", "note": "2p3/2 of P in PH3, bonded to 3 H, and to Zr of the surface; counted from free PH3's P bonded to 3 H; its sort is unchecked against measurements", "r²SCAN": -0.86, "HSE06": -0.8, "PBEsol": -0.94}, {"member": "AsH3", "note": "3d5/2 of As in AsH3, bonded to 3 H, and to Zr of the surface; counted from free AsH3's As bonded to 3 H; its sort is unchecked against measurements", "r²SCAN": -0.95, "HSE06": -0.9, "PBEsol": -1.02}], "agreement": {"margin": 0.1, "all methods": {"on_each_member's_sign": {"agree": 3, "disagree": 0}, "on_each_pair's_order": {"agree": 2, "disagree": 0, "too_close_to_tell": 1}}, "HSE06 against r²SCAN": {"on_each_member's_sign": {"agree": 3, "disagree": 0}, "on_each_pair's_order": {"agree": 2, "disagree": 0, "too_close_to_tell": 1}, "mean_difference": 0.05, "mean_absolute_difference_as_percent_of_the_mean_size": 5.1, "mean_absolute_difference_in_changes_between_members_as_percent_of_their_mean_size": 6.7}, "PBEsol against r²SCAN": {"on_each_member's_sign": {"agree": 3, "disagree": 0}, "on_each_pair's_order": {"agree": 2, "disagree": 0, "too_close_to_tell": 1}, "mean_difference": -0.07, "mean_absolute_difference_as_percent_of_the_mean_size": 7.1, "mean_absolute_difference_in_changes_between_members_as_percent_of_their_mean_size": 6.7}}}, {"quantity": "shift from the substrate's own line, of a surface atom that the species has changed, in eV", "methods_and_checks": ["Plane-wave PAW DFT in VASP 6.6.1, as the difference of total energies with and without a core hole, corrected on a surface for the hole's periodic images. Each functional takes the same structure, which r²SCAN+rVV10 in our DFT code relaxed, mostly from a learned potential's proposal. Each element's binding energies are tied to one measured line, so the functionals' agreement on their size shows little, and it's their changes between members that test them. The runs have a frozen core, and on our test molecules r²SCAN's 2p shifts of Al, Si, P and S were on average 6 to 7% larger than all-electron PySCF's, by up to 0.6 eV, and some metals' were off by as large a share or more. A small shift whose initial- and final-state parts nearly cancel can be off by a larger one. A member with unlike atoms of an element gives the sort that its note names. Unless the quantity names an element, that atom can be of another element from one member to the next, as the one that binds comes first. Outside metals each face has its own zero, its vacuum level, so a change of binding energy between faces includes that of their potentials, and spectra wouldn't show it as it stands. Members can differ in their site and coverage, and their own records have the known errors."], "members": [{"member": "NH3", "note": "3d5/2 of surface Zr bonded to 6 O, and to N of the species; its sort is unchecked against measurements", "r²SCAN": -0.32, "HSE06": -0.35, "PBEsol": -0.3}, {"member": "PH3", "note": "3d5/2 of surface Zr bonded to 6 O, and to P of the species; its sort is unchecked against measurements", "r²SCAN": -0.27, "HSE06": -0.29, "PBEsol": -0.25}, {"member": "AsH3", "note": "3d5/2 of surface Zr bonded to 6 O, and to As of the species; its sort is unchecked against measurements", "r²SCAN": -0.26, "HSE06": -0.28, "PBEsol": -0.24}], "agreement": {"margin": 0.1, "all methods": {"on_each_member's_sign": {"agree": 3, "disagree": 0}, "on_each_pair's_order": {"agree": 0, "disagree": 0, "too_close_to_tell": 3}}, "HSE06 against r²SCAN": {"on_each_member's_sign": {"agree": 3, "disagree": 0}, "on_each_pair's_order": {"agree": 0, "disagree": 0, "too_close_to_tell": 3}, "mean_difference": -0.0233, "mean_absolute_difference_as_percent_of_the_mean_size": 8.2, "mean_absolute_difference_in_changes_between_members_as_percent_of_their_mean_size": null}, "PBEsol against r²SCAN": {"on_each_member's_sign": {"agree": 3, "disagree": 0}, "on_each_pair's_order": {"agree": 0, "disagree": 0, "too_close_to_tell": 3}, "mean_difference": 0.02, "mean_absolute_difference_as_percent_of_the_mean_size": 7.1, "mean_absolute_difference_in_changes_between_members_as_percent_of_their_mean_size": null}}}]}